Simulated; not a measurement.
{"property": "how strain changes a point defect's energies", "host": "rock-salt TiN", "formula": "TiN", "defect": "In on a site of Ti", "symbol": "In_Ti", "method": "Plane-wave PAW DFT, in a supercell of 128 sites with 6×6×6 k-points, Methfessel–Paxton smearing of 0.2 eV and the defect's own symmetry, at 0 K and without vibrations, dispersion or spin–orbit coupling. It started on that site and was rattled and relaxed, and no other site was searched. PBEsol relaxed the atoms to 0.005 eV/Å without strain, and to 0.01 at each strain of the series. r²SCAN and RPBE each moved the atoms again, without strain. Each method has its own lattice and elastic constants, and its cutoff's middle is 510 eV in PBEsol, 570 eV in r²SCAN and 510 eV in RPBE. Each relaxed cell was searched for lower electronic states of that symmetry. A strained one starts from the unstrained structure and magnetic order, so another form may come lower under strain. Dipoles come from the stress less the perfect supercell's, averaged over the defect's own symmetry.", "known_error": "On about 4×4×4 k-points the main method (PBEsol, or RPBE in Fe, Co and Ni) missed 63 measured volumes of solutes and vacancies in elemental metals by just over 25% of their mean size on average, with every clear sign right, which narrowly fails a mark that was set beforehand. It was worst in iron and for both vacancies that were checked, whose contractions came out about twice the measured ones. No compound was checked. The series' departures from straight lines depend on the k-mesh, and are unsure.", "definitions": "Strain and stress are positive in tension. The conventional cell's a lies along x and its b in the plane of x and y, and tensors are listed as xx, yy, zz, yz, xz and xy. The elastic dipole is minus the formation energy's slope in the strain, with the atoms' chemical potentials fixed. The relaxation volume is that energy's slope in the pressure, where 1 Å³ is 6.24 meV/GPa. It's the crystal's change of volume at a fixed number of sites. An atom's listed neighbours are only its nearest, and may leave out bonds that are over about a tenth longer. Under biaxial strain the crystal is a film on the named plane with a free face, and under uniaxial stress a bar along the named direction with free sides, both by linear elasticity.", "notes": [], "host_crystal": {"space_group": "Fm-3m", "a_b_c_Å": {"PBEsol": [4.204, 4.204, 4.204], "r²SCAN": [4.232, 4.232, 4.232], "RPBE": [4.274, 4.274, 4.274]}, "volume_per_atom_Å3": {"PBEsol": 9.29, "r²SCAN": 9.47, "RPBE": 9.76}, "bulk_modulus_GPa": {"PBEsol": 301, "r²SCAN": 296, "RPBE": 262}, "elastic_constants_in_PBEsol_GPa": {"C11": 644, "C12": 129, "C44": 173}}, "structure_in_PBEsol": {"point_group_within_0.04_Å": "m-3m", "in_words": "One In has 6 N at 2.18 Å, and lies on a site of Ti, which in the perfect crystal has 6 neighbours at a mean 2.10 Å.", "nearest_atoms_Å": ["In 0.00 0.00 0.00", "N 2.18 0.00 0.00", "N 0.00 0.00 -2.18", "N 0.00 0.00 2.18", "N 0.00 -2.18 0.00", "N 0.00 2.18 0.00", "N -2.18 0.00 0.00"]}, "Bader_charges_and_volumes_in_PBEsol": "In +1.59 e and 10.5 Å³; the perfect host's N -1.73 e and 10.8 Å³; the perfect host's Ti +1.73 e and 7.8 Å³", "elastic_dipole_eV": {"PBEsol": [12.9, 12.9, 12.9, 0.0, 0.0, 0.0], "r²SCAN": [12.6, 12.6, 12.6, 0.0, 0.0, 0.0], "RPBE": [12.3, 12.3, 12.3, 0.0, 0.0, 0.0]}, "relaxation_volume_Å3": {"PBEsol": 6.9, "r²SCAN": 6.8, "RPBE": 7.5}, "slopes_of_the_formation_energy": {"meV_per_%_of_biaxial_strain": {"(0 0 1)": {"PBEsol": -206, "r²SCAN": -196, "RPBE": -190}}, "meV_per_%_of_strain_under_uniaxial_stress": {"[1 0 0]": {"PBEsol": -86, "r²SCAN": -80, "RPBE": -77}}}, "agreement_of_the_methods": "Each of the defect's volumes and slopes has 3 methods. Of the 3 that aren't close to zero, they agree on every sign, and their range is a median 10% of the largest size.", "series_in_PBEsol": {"hydrostatic_pressure": {"volume_change_%": [-1.5, 0.0, 1.5], "pressure_GPa": [4.67, 0.0, -4.36], "defect": {"change_in_formation_energy_meV": [196, 0, -191], "mean_distance_from_In_to_its_6_nearest_N_Å": [2.169, 2.18, 2.191]}}, "biaxial_strain_on_(0 0 1)": {"strain_%": [-2.0, -1.0, 0.0, 1.0, 2.0], "stress_GPa": [-16.43, -7.69, 0.0, 6.76, 12.67], "volume_change_per_unit_strain": 1.6, "defect": {"change_in_formation_energy_meV": [419, 208, 0, -205, -409], "mean_distance_from_In_to_its_6_nearest_N_Å": [2.156, 2.168, 2.18, 2.192, 2.205]}}, "uniaxial_stress_along_[1 0 0]": {"strain_%": [-1.0, 0.0, 1.0], "stress_GPa": [-6.35, 0.0, 5.67], "volume_change_per_unit_strain": 0.67, "defect": {"change_in_formation_energy_meV": [86, 0, -86], "mean_distance_from_In_to_its_6_nearest_N_Å": [2.175, 2.18, 2.185]}}}, "run_times": ["PBEsol relaxation, in the DFT code (128 atoms): 61 s on 32 vCPUs (AMD EPYC 9755).", "PBEsol relaxation and search for lower states of the perfect supercell, in the DFT code (128 atoms): 64 s on 32 vCPUs (AMD EPYC).", "PBEsol relaxation and search for lower states, in the DFT code (128 atoms): 304 s on 32 vCPUs (AMD EPYC 9755).", "PBEsol relaxations and searches for lower states under strain of the perfect supercell, in the DFT code, 3 runs (128 atoms): 137 to 483 s each on 32 vCPUs (AMD EPYC).", "PBEsol relaxations and searches for lower states under strain, in the DFT code, 3 runs (128 atoms): 769 to 1,383 s each on 32 vCPUs (AMD EPYC 9755, Intel Xeon).", "r²SCAN relaxation and search for lower states of the perfect supercell, in the DFT code (128 atoms): 95 s on 32 vCPUs (AMD EPYC).", "r²SCAN relaxation and search for lower states, in the DFT code (128 atoms): 285 s on 32 vCPUs (Intel Xeon).", "RPBE relaxation and search for lower states of the perfect supercell, in the DFT code (128 atoms): 60 s on 32 vCPUs (AMD EPYC).", "RPBE relaxation and search for lower states, in the DFT code (128 atoms): 204 s on 32 vCPUs (Intel Xeon)."]}